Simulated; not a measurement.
{"formula": "AgBi2Se3Cl", "space_group": "P2_1/m", "property": "point defect", "of": {"defect": "Ag vacancy"}, "method": {"name": "DD-RSH-CAM supercell at one k-point, with the atoms held where r²SCAN+rVV10 left them after a search in PBEsol, and corrected for its size", "program": "VASP 6.6.1, with our DFT code for the band gap and the permittivities, and pydefect 0.10.1 for the correction"}, "notes": ["Charges from +1 to −1 were calculated, in a supercell of 56 atoms whose images lie 11.5 Å apart. There, at one mean-value k-point, away from Γ, VASP relaxed eight defect structures with PBEsol, and then, with r²SCAN+rVV10, the best at each charge that the defect held. A relaxation stops, often at its first step in the second functional, once it is predicted to gain under 4 meV more in the first or 8 meV in the second, and that gain is counted. One that runs out of steps may have up to 50 meV left. The size correction (after Kumagai and Oba) uses a static permittivity of 21 to 115 by axis.", "The remaining notes are on the crystal's structure and ground state.", "r²SCAN+rVV10 puts Cu's and Ag's filled d levels too high, so such a compound's gap is typically 0.6 to 1.1 eV too narrow, and can close.", "With spin–orbit coupling a gap in r²SCAN+rVV10 is usually too narrow, so it needn't be nearer the real one than the gap without."], "values": {"host_band_gap_eV": 1.17, "stable_charges": [1, -1], "transition_levels": [{"charges": "+1/-1", "above_valence_band_eV": 0.2, "below_conduction_band_eV": 0.97}]}, "structure": {"cell": {"a": 8.025, "b": 4.105, "c": 11.145, "beta": 104.13}, "sites": [["Ag", "2e", 0.0488, 0.25, 0.4136], ["Bi", "2e", 0.1912, 0.25, 0.9329], ["Bi", "2e", 0.5334, 0.25, 0.3425], ["Se", "2e", 0.0458, 0.25, 0.151], ["Se", "2e", 0.2024, 0.25, 0.6649], ["Se", "2e", 0.69, 0.25, 0.5884], ["Cl", "2e", 0.5948, 0.25, 0.9021]], "relaxed_in": "r²SCAN+rVV10", "starting_structure": "a measured one from the Crystallography Open Database"}, "ground_state": {"method": "r²SCAN+rVV10", "program": "our DFT code", "energy_above_hull_meV_per_atom": 0, "magnetic_order": "none"}, "notes_on_the_results": {"notes": ["VASP then ran DD-RSH-CAM on two of the defect's structures and on the perfect cell, with the atoms held. Those are the states that were stable in r²SCAN or might become so, and the hybrid hasn't tested any other charge. The valence-band top is the perfect cell's highest level, moved by r²SCAN's step from its k-point to the true top, and the gap of 1.2 eV is DD-RSH-CAM's by our DFT code. These values leave out spin–orbit coupling, which narrows the ground state's gap by 0.23 eV. DD-RSH-CAM's share of exact exchange falls from 100% at short range to 8% at long range, which is the inverse of the crystal's electronic permittivity, and is half way between at 0.4 Å.", "As the Fermi level rises through the gap, the defect's charge goes from +1 to −1. (+1/−1) lies 0.20 eV above the valence-band top and 0.97 eV below the conduction-band bottom. It takes more than one electron at once (negative U), and there the charge 0 lies 0.20 eV higher by a hydrogen-like estimate.", "Counting from the valence-band top, the study from r²SCAN+rVV10's energies, in HSE06's gap of 1.1 eV, has (+1/−1) at 0.09 eV. That puts (+1/−1) 1.01 eV below HSE06's conduction-band bottom.", "At a charge of −1, its 6 nearest Se (at first 2.77 to 2.94 Å away) move by under 0.05 Å on average, and its 2 nearest Ag (at first 3.05 Å away) move about 0.05 Å inwards. At a charge of +1, its 6 nearest Se (at first 2.77 to 2.94 Å away) move by up to 0.1 Å outwards and 0.7 Å inwards, and its 2 nearest Ag (at first 3.05 Å away) move about 0.1 Å outwards, and two Se have formed a bond of 2.42 Å."], "on_the_method": {"known_error": "This sort of defect wasn't checked systematically, but donors' levels deeper than 0.1 eV were 0.4 eV from measured ones on average, and anion vacancies' 0.2 eV."}}, "run_times": {"this_property": ["Our DFT code, r²SCAN DFPT permittivity and Born charges with their ground state (14 atoms, 70 k-points, 270-point k-mesh for the density and further k-points of its own for the field's response): 3.1 min on 16 vCPUs (AMD EPYC).", "Our DFT code, RPA@r²SCAN dielectric matrix at one q-point with its ground state (14 atoms, 2 k-points, 1,485 empty bands, 150 eV screening cutoff): 44 s on 16 vCPUs (AMD EPYC).", "Our DFT code, DD-RSH-CAM single point, 2 runs (14 atoms, 48 k-points): 3.6 to 4.2 min each on 16 vCPUs (AMD EPYC).", "Our DFT code, DD-RSH-CAM's screened stand-in single point with band energies (14 atoms, 48 k-points, bands at 7 k-points): 5.8 min on 16 vCPUs (AMD EPYC).", "Our DFT code, r²SCAN single point (14 atoms, 30 k-points): 15 s on 4 vCPUs (AMD EPYC).", "Our DFT code, r²SCAN single point (14 atoms, 120 k-points): 10 s on 16 vCPUs (AMD EPYC).", "Our DFT code, r²SCAN single point with band energies, 2 runs (14 atoms, 70 k-points): 16 s (bands at 79 k-points) and 20 s (bands at 134 k-points) on 16 vCPUs (AMD EPYC).", "Our DFT code, r²SCAN single point with band energies, 3 runs (14 atoms, 70 k-points): from 20 s (bands at 5 k-points) to 22 s (bands at 10 k-points) on 4 vCPUs (AMD EPYC), summing to 63 s.", "Our DFT code, HSE06 single point with band energies (14 atoms, 48 k-points, bands at 6 k-points): 5.1 min on 16 vCPUs (AMD EPYC).", "Our DFT code, HSE06 single point (14 atoms, 48 k-points): 3.6 min on 16 vCPUs (AMD EPYC).", "Our DFT code, r²SCAN single point with band energies (14 atoms, 70 k-points, bands at 4 k-points): 19 s on 4 vCPUs (AMD EPYC).", "Our DFT code, r²SCAN DFPT Γ-point phonons, permittivity and Born charges with their ground state (14 atoms, 70 k-points, 270-point k-mesh for the density and further k-points of its own for the field's response): 5.3 min on 16 vCPUs (AMD EPYC).", "Our DFT code, r²SCAN DFPT Γ-point phonons with their ground state (14 atoms, 240 k-points): 2.6 min on 16 vCPUs (AMD EPYC).", "pydefect, finite-size charge corrections, 9 runs: 2 to 3 s each on 4 vCPUs, summing to 24 s.", "Its runs, timed or not, include those on the perfect crystal, and the semilocal search for the defect's structures."]}}